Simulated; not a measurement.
{"formula": "TlPt2Se3", "space_group": "P-3m1", "property": "point defect", "of": {"defect": "F on Se's site"}, "method": {"name": "r²SCAN supercell at one k-point, searched from several starting structures in PBEsol, corrected for its size, and set against HSE06's band edges", "program": "VASP 6.6.1, with our DFT code for the band edges and the permittivity, and pydefect 0.10.1 for the correction"}, "notes": ["Charges from +1 to −1 were calculated, in a supercell of 48 atoms whose images lie 9.6 Å apart. There, at one mean-value k-point, away from Γ, VASP relaxed twelve defect structures with PBEsol, and then, with r²SCAN, the best at each charge that the defect held. A relaxation stops, often at its first step in the second functional, once it is predicted to gain under 4 meV more in the first or 8 meV in the second, and that gain is counted. One that runs out of steps may have up to 50 meV left. The size correction (after Kumagai and Oba) uses a static permittivity of 18 to 20 by axis.", "F₂ is taken as no richer than at 1000 K and 1 bar, and all else is at 0 K.", "Only the nearest neighbours are listed, so longer bonds may be left out."], "caution": "The crystal's structure or ground state is in some doubt; see the notes after the results.", "values": {"host_band_gap_eV": 0.99, "stable_charges": [1, 0, -1], "transition_levels": [{"charges": "+1/0", "above_valence_band_eV": 0.29, "below_conduction_band_eV": 0.7}, {"charges": "0/-1", "above_valence_band_eV": 0.73, "below_conduction_band_eV": 0.26}], "formation_energy_with_fermi_level_at_valence_band_top_eV": {"+1": 1.26, "0": 1.56, "-1": 2.29}, "formation_energy_with_fermi_level_in_mid_gap_eV": 1.56, "growth_for_these_energies": {"favours_the_defect": "most", "chemical_potentials_from_elements_at_0_K_eV": {"F": -2.79, "Se": -0.58}, "in_equilibrium_with": ["solid PtSe₂ from the Materials Project", "solid TlF from the Materials Project", "solid Pt₅Se₄ from the Materials Project"]}, "unpaired_electrons": {"+1": 0, "0": 1, "-1": 0}, "capture_of_a_carrier": {"charge_before": 1, "captures": "electron", "zero_phonon_line_eV": 0.7, "relaxation_energy_eV": 0.15, "mean_phonon_energy_meV": 18, "huang_rhys_factor": 8.2, "classical_barrier_to_nonradiative_capture_eV": 0.5, "emission_peak_if_radiative_eV": 0.55, "emission_width_at_300_K_eV": 0.21}}, "structure": {"cell": {"a": 7.465, "c": 6.019}, "sites": [["Tl", "2d", "1/3", "2/3", 0.3448], ["Pt", "1a", 0, 0, 0], ["Pt", "3e", 0.5, 0, 0], ["Se", "6i", 0.1695, 0.8305, 0.7916]], "relaxed_in": "r²SCAN", "starting_structure": "a calculated one from the Materials Project"}, "ground_state": {"method": "r²SCAN", "program": "our DFT code", "energy_above_hull_meV_per_atom": 0, "magnetic_order": "none"}, "notes_on_the_results": {"notes": ["Aligned by the mean electrostatic potential, HSE06's valence-band top lies 0.12 eV below r²SCAN's, and its conduction-band bottom 0.18 eV above r²SCAN's, whose gap is 0.69 eV with the supercell's settings. These values leave out spin–orbit coupling, which narrows the ground state's gap by 0.03 eV. Unless it is said below, a deep level stays put while those edges move, so its depth changes by that edge's shift.", "At a charge of +1, it has 2 Pt at 2.18 Å, where Se had 3 Pt at 2.48 to 2.53 Å (of which 1 Pt is now 2.77 Å away), and lies 0.4 Å off the site. At a charge of 0, with one unpaired electron and 69% of the atoms' spin on one Pt and one Se, it has 2 Pt at 2.17 Å, where Se had 3 Pt at 2.48 to 2.53 Å (of which 1 Pt is now 2.94 Å away), and lies 0.5 Å off the site. At a charge of −1, it has 2 Pt at 2.17 Å, where Se had 3 Pt at 2.48 to 2.53 Å (of which 1 Pt is now 3.02 Å away), and lies 0.6 Å off the site.", "At a charge of +1 the defect can capture an electron from the conduction-band bottom, which frees 0.70 eV. The atoms then move, by 3.3 amu^½ Å in mass-weighted distance, and give 0.15 eV to phonons, so the emission peaks at 0.55 eV. By the forces that set off that motion, the phonons' mean energy is 18 meV, and so the Huang–Rhys factor is 8.2. That makes the band 0.12 eV wide at half its height in the cold, and 0.21 eV at 300 K. The two states' parabolas cross 0.50 eV up, which is the classical barrier to capture without light. Any error in HSE06's gap passes into these energies. Stiff modes rule the phonons' mean energy, so the Huang–Rhys factor is a lower bound. In our tests in GaN, this method's emission peaks were 0.15 to 0.9 eV too low.", "The remaining notes are on the crystal's structure and ground state.", "Without spin–orbit coupling, a narrow gap in r²SCAN of a compound of Sb, Te, Hg or Tl can be too wide as well as too narrow."], "on_the_method": {"known_error": "Twenty donors' levels were 0.15 eV from measured ones on average, but the seven deeper than 0.1 eV were 0.4 off and the worst 1.4; formation energies were 0.5 eV off for Schottky and Frenkel pairs, nearly all in halides, and a like calculation of neutral oxygen vacancies was 0.8 eV off."}}, "run_times": {"this_property": ["Our DFT code, r²SCAN single point, 2 runs (12 atoms): 5 s (36 k-points) and 16 s (150 k-points) on 4 vCPUs.", "Our DFT code, HSE06 single point with band energies (12 atoms, 80 k-points, bands at 7 k-points): 3.2 min on 16 vCPUs (AMD EPYC).", "Our DFT code, HSE06 single point (12 atoms, 80 k-points): 78 s on 16 vCPUs (AMD EPYC).", "Our DFT code, r²SCAN single point with band energies (12 atoms, 80 k-points, bands at 4 k-points): 11 s on 4 vCPUs (AMD EPYC).", "Our DFT code, r²SCAN DFPT Γ-point phonons, permittivity and Born charges with their ground state (12 atoms, 5×5×5 k-mesh, 175-point k-mesh for the density and further k-points of its own for the field's response): 99 s on 16 vCPUs (AMD EPYC).", "pydefect, finite-size charge corrections, 11 runs: 2 to 4 s each on 4 vCPUs, summing to 29 s.", "Its runs, timed or not, include those on the perfect crystal, and any on an element, but not those behind its hull of competing phases."]}}